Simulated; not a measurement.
{"formula": "Zr3Pd2Al4", "space_group": "C2/m", "property": "Bader charges", "method": {"name": "r²SCAN, with Bader's analysis of the density", "program": "our DFT code", "known_error": "In our tests on over 100 crystals, our DFT code's and VASP's mean charges of an element differed by 0.01 e in the median, and by about 0.3 e at most, in perchlorates, where our DFT code's match a calculation with all the electrons."}, "notes": ["Sites are numbered by element in the order of the structure's list, and are given only where an element's atoms differ by 0.05 e or more.", "A Bader charge is not an oxidation state: in a salt it's usually smaller, and in an alloy it also counts how the atoms share the space.", "Our own script averages the atoms' charges, and gives any maximum of the density on a bond between two like atoms of a non-metal or metalloid to those atoms.", "Electrons between the atoms, as in an electride, count as an atom's unless the density has a maximum there."], "values": {"mean_charges_e": {"Zr": 1.29, "Pd": -2.48, "Al": 0.27}, "charges_of_unlike_sites_e": {"Zr1": 1.34, "Zr2": 1.27, "Al1": 0.61, "Al2": -0.06}, "mean_basin_volumes_Å3": {"Zr": 15.6, "Pd": 26.8, "Al": 14.9}}, "structure": {"cell": {"a": 9.83, "b": 4.431, "c": 8.388, "beta": 118.8}, "sites": [["Zr", "2a", 0, 0, 0], ["Zr", "4i", 0.347, 0, 0.3207], ["Pd", "4i", 0.3821, 0, 0.7183], ["Al", "4i", 0.0886, 0, 0.4146], ["Al", "4i", 0.2876, 0, 0.9477]], "relaxed_in": "r²SCAN", "starting_structure": "a calculated one from the Alexandria database"}, "ground_state": {"method": "r²SCAN", "program": "our DFT code", "energy_above_hull_meV_per_atom": 93, "magnetic_order": "none"}, "run_times": {"this_property": ["Our DFT code, r²SCAN single point with Bader charges (9 atoms, 576 k-points): 15 s on 16 vCPUs (AMD EPYC)."]}}